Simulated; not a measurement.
{"formula": "Y6Te3Se2S", "space_group": "C2/m", "property": "relaxed structure and formation energy", "method": {"name": "r²SCAN+rVV10", "program": "dft"}, "notes": ["A learned potential took the relaxation's first steps, and DFT finished it. No distortion of lower symmetry was looked for, except any that an order of spins or orbitals brings, so the crystal may be unstable against one.", "The values with spin–orbit coupling rest on a further run, with no atom moved. All the others leave it out.", "The hull is built from a list of measured and predicted phases of these elements, in the same method. Most of those were relaxed by a learned potential and then loosely by DFT, which in a few left the potential's cell as it was.", "In our tests the cohesive energies of 22 transition metals missed by 0.4 eV per atom on average, and a compound carries its elements' errors in proportion.", "The states at the Fermi level are averaged over about 0.1 eV.", "A label such as Y1 counts that element's sites, in the structure's order.", "Our list of phases has no other structure of this formula, so none was compared."], "structure": {"cell": {"a": 7.178, "b": 12.472, "c": 7.317, "beta": 109.07}, "sites": [["Y", "4i", 0.2582, 0, 0.7151], ["Y", "8j", 0.2259, 0.3431, 0.7096], ["Te", "2a", 0, 0, 0], ["Te", "4g", 0, 0.3279, 0], ["Se", "4h", 0, 0.1657, 0.5], ["S", "2d", 0, 0.5, 0.5]], "relaxed_in": "r²SCAN+rVV10", "before_relaxation": {"source": "a calculated one from the Alexandria database", "space_group": "C2/m", "cell": {"a": 7.228, "b": 12.54, "c": 7.371, "beta": 109.02}, "sites": [["Y", "4i", 0.2585, 0, 0.7146], ["Y", "8j", 0.226, 0.3433, 0.7092], ["Te", "2a", 0, 0, 0], ["Te", "4g", 0, 0.3278, 0], ["Se", "4h", 0, 0.1658, 0.5], ["S", "2d", 0, 0.5, 0.5]]}}, "values": {"formation_energy_eV_per_atom": -1.858, "energy_above_hull_meV_per_atom": 35, "cohesive_energy_eV_per_atom": 5.36, "band_gap_eV": 0.0, "states_at_fermi_level_per_eV_per_atom": 0.3, "unenhanced_sommerfeld_coefficient_mJ_per_K2_per_mol_of_atoms": 0.71, "density_g_per_cm3": 5.93, "volume_Å3_per_atom": 25.8, "magnetic_order": "none", "formation_energy_with_spin_orbit_eV_per_atom": -1.853, "band_gap_with_spin_orbit_eV": 0.0, "states_at_fermi_level_with_spin_orbit_per_eV_per_atom": 0.3, "dimensions_of_bonding": 3, "is_polar": false, "nearest_neighbours_Å": {"Y–S": 2.68, "Y–Se": 2.87, "Y–Te": 3.07}, "neighbours": {"Y1": "1 S at 2.70 Å, 2 Se at 2.88 Å and 3 Te (2 at 3.10 and 1 at 3.21 Å) [YSSe₂Te₃ octahedron, angles 83 to 96°]", "Y2": "1 S at 2.68 Å, 2 Se at 2.87 Å, 3 Te (1 at 3.07, 1 at 3.08 and 1 at 3.19 Å) and 2 Y at 3.66 and 3.71 Å [YSSe₂Te₃ octahedron, angles 81 to 97°]", "Te1": "6 Y (4 at 3.08 and 2 at 3.21 Å)", "Te2": "6 Y (2 at 3.07, 2 at 3.10 and 2 at 3.19 Å)", "Se": "6 Y (4 at 2.87 and 2 at 2.88 Å)", "S": "6 Y (4 at 2.68 and 2 at 2.70 Å)"}, "lowest_mixture_of_other_formulas": [{"formula": "Y2TeSe", "space_group": "P6_3/mmc", "share_of_atoms": 0.667, "formation_energy_eV_per_atom": -1.85, "structure_is_by_analogy": true}, {"formula": "Y2TeS", "space_group": "P6_3/mmc", "share_of_atoms": 0.333, "formation_energy_eV_per_atom": -1.982, "structure_is_by_analogy": true}], "energy_above_that_mixture_meV_per_atom": 35}, "notes_on_the_results": {"notes": ["Through its 3 Te, 2 Se and 1 S, each Y shares edges with 12 Y, and corners with 6 Y (Y–S/Se/Te–Y 173 to 180°).", "The formation energy is relative to hcp Y (ferromagnetic in r²SCAN+rVV10, unlike the real metal; the moments lower that metal by about 40 meV per Y atom), trigonal Te, trigonal Se and orthorhombic S₈.", "No lower state came from starting with parallel spins."], "on_the_method": {"known_error": "On compounds with a large volume per atom in our tests, it missed measured formation enthalpies by 0.06 eV per atom and volumes by 1.7% on average. Its competing phases and elements may have used any of our builds. Put on one zero, their energies agreed within 0.13 meV per atom in nine of ten, but about one magnetic run in fifty ended in another state."}}, "run_times": {"relaxation_and_ground_state": ["The learned potential PET-MAD, first guess at the structure, which DFT may not use (12 atoms): 12 s on 4 vCPUs (AMD EPYC).", "r²SCAN+rVV10 single point (12 atoms, 32 k-points, spin-polarised): 23 s on 4 vCPUs (AMD EPYC).", "r²SCAN+rVV10 single point, 4 runs (12 atoms): from 6 s (5×5×5 k-mesh, light settings) to 15 s (288 k-points) on 16 vCPUs (AMD EPYC), summing to 43 s.", "r²SCAN+rVV10 relaxation (12 atoms, 5×5×5 k-mesh, 6 steps): 16 s on 16 vCPUs (AMD EPYC).", "r²SCAN+rVV10 single point with band energies (12 atoms, 160 k-points, bands at 241 k-points): 20 s on 16 vCPUs (AMD EPYC).", "r²SCAN+rVV10 single point with density of states (12 atoms, 4×4×4 k-mesh, 8×8×8 k-mesh for the density of states): 14 s on 16 vCPUs (AMD EPYC).", "r²SCAN+rVV10+SOC single point with density of states (12 atoms, 4×4×4 k-mesh, 8×8×8 k-mesh for the density of states): 48 s on 16 vCPUs (AMD EPYC).", "Together these used 40 vCPU-minutes."]}}